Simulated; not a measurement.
{"material": "amorphous SiO₂/largely crystalline HfO₂ with an oxide layer of 75% La and 25% Tc", "family": "dipole layers between amorphous silica and largely crystalline hafnia", "design": {"dopant": "La", "codopant": "Tc", "share": 25}, "added_cations_1e14_per_cm2": {"La": 5.44, "Tc": 1.81}, "method": "Learned potentials made this structure. NEP89 quenched the two films, and PET-MAD relaxed them, and then, with every mass set to 25 u, melted the middle of the stack at 5000 K, held it at 3200 K for 4.5 ps, cooled it to 1400 K in 9 ps and then to 100 K, and relaxed it. r²SCAN at 500 eV (PAW, Γ point, dipole correction) then relaxed it for up to 12 steps, towards 0.12 eV/Å. Atoms tagged 0 stayed where the potentials put them, and those tagged 2 moved as one body. The undoped stacks' and crystalline oxides' values were calculated beforehand in the DFT code, with the same PAW files. A threshold shift is the vacuum step of a blank, which is the same stack with a layer of HfO₂, less this stack's. In trials with Tc alone, no chain of bonds joined the silica to the hafnia in 8 of 11 cells. The shift of such a cell is that of two separate faces with the oxide between them, and not of a bonded gate stack.", "check_against_measurements": "This method missed its check: for six elements, differences between mean shifts were 0.32 V off, where 0.25 was allowed and predicting no change gives 0.44. That supports a large change's direction, and not its size. The other quantities are unchecked. No measured shift was compared for Tc.", "limits": "There is no silicon channel, gate metal or fixed charge, and the layer was put at the interface by hand. The potentials have no explicit long-range electrostatics. PET-MAD's energies favour large dipoles more than r²SCAN's do, so it probably exaggerates differences between layers. The slab's free faces can set its gap. The melt's height is fixed by an assumed volume for each oxide, which the added thickness mostly repeats.", "note": "This is one small glass. Its step scatters from glass to glass by 0.6 to 1.2 V, depending on the layer, so only the mean of many is a prediction. A state's shares are as the DFT code divides it among the atoms, and another division would give other shares.", "zero_of_the_shifts": "The blank only adds HfO₂ to HfO₂, which should shift nothing, yet its vacuum step lies 0.26 ± 0.05 V from that of the stack with no layer, for an unknown cause. So the zero of these shifts is unsure by about that much, and those from the blank were mostly more negative than the measured ones.", "threshold_shift_of_all_cells_V": {"mean": -0.511, "standard_error": 0.071, "cells": 113, "mean_from_the_stack_with_no_layer": -0.247}, "r2SCAN": {"vacuum_step_hafnia_less_silica_eV": -1.644, "slab_gap_eV": 1.884, "highest_filled_state_shares": {"O": 0.89, "Si": 0.01, "Hf": 0.01, "La": 0.09, "Tc": 0.0}, "lowest_empty_state_shares": {"O": 0.49, "Si": 0.0, "Hf": 0.0, "La": 0.02, "Tc": 0.49}, "threshold_shift_V": -0.178, "largest_force_left_eV_per_angstrom": 0.1, "dopants": {"La": {"effective_coordination_number": 4.69, "oxygen_bond_angstrom": 2.401, "share_of_its_oxygens_on_Si": 0.33, "share_of_its_oxygens_on_Hf": 0.59}, "Tc": {"effective_coordination_number": 3.85, "oxygen_bond_angstrom": 1.732, "share_of_its_oxygens_on_Si": 0.12, "share_of_its_oxygens_on_Hf": 0.12}}, "Si_O_Si_bridges": 43, "oxygens_on_one_Si": 10, "O_O_bonds": 0}, "structure_from_the_learned_potentials": {"cell_angstrom": [10.5, 10.5, 30.0], "elements": "O O Si O O O O O O Si Si Si Si O O Si O Si O O O Si Si O O Si O O Si O O O O Si O Si Si O O Si O O O O O O O O Si O O O Si O O O O Si Si Si Si O Si Si O O O O O Si O O Hf O O Hf O Hf Hf O O O Hf Hf O O Hf O Hf O Hf O O O Hf O Hf O O O O O Hf O O O O O O O O O O O O O O O O Hf O O Hf Hf O O O Hf O O Hf Hf O O O Hf O O Hf Hf O Hf Hf Hf La La La O La O Tc La O O O O O O O O O La Tc O O O O O", "tags": "110010010100100011101110111010101001111001101001011001010110000100111010212121212121211122222212111112212222111211112111111211222211222212212122111111111111111111111111", "positions_angstrom": [[0.183, 2.029, 12.785], [4.507, 8.565, 9.746], [0.344, 5.976, 6.056], [9.718, 9.804, 5.244], [5.124, 4.968, 10.225], [4.152, 6.838, 7.742], [7.251, 0.693, 5.128], [8.758, 4.019, 11.518], [0.529, 8.757, 7.363], [7.231, 10.349, 11.177], [0.458, 9.596, 8.735], [3.5, 6.407, 6.316], [6.715, 7.368, 16.0], [6.832, 5.11, 6.606], [0.654, 3.058, 7.787], [5.507, 4.121, 6.474], [7.108, 10.379, 9.57], [9.599, 8.371, 11.155], [7.461, 5.257, 8.922], [6.113, 8.684, 7.748], [1.352, 2.397, 10.283], [6.12, 4.245, 9.23], [9.63, 5.289, 12.118], [4.323, 5.068, 5.859], [0.487, 8.799, 11.942], [1.874, 9.482, 11.36], [2.987, 5.569, 13.43], [5.189, 3.599, 7.982], [0.362, 2.096, 9.062], [5.562, 2.706, 5.602], [9.108, 5.391, 13.66], [8.28, 10.356, 7.332], [7.826, 1.324, 11.646], [6.818, 10.139, 8.015], [4.544, 0.043, 5.212], [1.893, 4.39, 13.29], [1.505, 2.009, 11.862], [5.703, 9.986, 11.647], [9.758, 8.891, 9.607], [5.759, 1.071, 5.766], [3.595, 9.379, 7.363], [4.538, 9.036, 16.902], [1.322, 10.24, 19.082], [9.48, 6.137, 6.985], [1.395, 3.842, 14.738], [8.721, 3.647, 7.336], [3.735, 7.748, 5.354], [1.747, 9.378, 9.743], [0.486, 8.895, 5.729], [9.365, 2.198, 9.672], [9.411, 6.735, 11.361], [1.92, 6.02, 6.533], [4.563, 8.34, 8.167], [3.3, 1.447, 17.816], [1.916, 9.595, 5.284], [6.844, 2.995, 9.998], [0.292, 7.362, 5.159], [4.754, 8.67, 11.342], [9.479, 6.009, 15.116], [8.717, 0.44, 5.86], [3.476, 9.358, 5.734], [0.119, 4.393, 5.577], [10.071, 3.192, 6.571], [8.234, 2.647, 10.734], [9.642, 1.796, 5.859], [0.574, 0.648, 8.359], [3.204, 8.742, 11.928], [2.079, 0.497, 11.877], [9.514, 4.715, 16.114], [8.234, 5.179, 7.473], [8.284, 9.183, 11.671], [5.866, 0.78, 7.362], [6.476, 5.927, 23.345], [9.742, 8.519, 20.733], [4.727, 7.04, 23.054], [7.77, 1.005, 17.305], [6.475, 4.554, 24.817], [4.788, 5.217, 20.442], [1.229, 3.263, 24.445], [9.23, 0.39, 16.041], [2.978, 4.554, 24.816], [2.515, 8.062, 20.924], [8.228, 8.513, 24.441], [9.482, 4.168, 18.046], [1.23, 9.768, 22.858], [5.43, 7.392, 11.981], [7.93, 4.073, 20.836], [6.592, 0.75, 21.25], [2.976, 5.927, 23.342], [2.977, 9.804, 24.817], [9.977, 0.68, 23.341], [9.977, 4.556, 24.818], [2.978, 2.113, 24.872], [6.478, 7.363, 24.87], [1.134, 4.598, 20.645], [1.229, 4.518, 22.861], [8.355, 7.088, 20.361], [9.876, 5.72, 21.245], [4.873, 7.138, 19.772], [9.157, 0.417, 18.757], [3.042, 0.202, 21.279], [8.226, 4.518, 22.862], [8.228, 3.263, 24.444], [6.804, 8.548, 20.617], [9.977, 2.115, 24.869], [2.976, 7.363, 24.867], [4.727, 1.792, 23.054], [9.977, 7.366, 24.869], [6.118, 3.452, 20.568], [8.25, 5.304, 19.24], [8.198, 6.923, 15.553], [8.226, 9.768, 22.857], [6.131, 6.722, 17.326], [10.082, 0.571, 21.166], [5.894, 0.755, 16.164], [5.002, 3.31, 16.324], [8.227, 7.043, 23.053], [4.077, 4.052, 19.079], [4.371, 9.701, 19.305], [6.035, 8.456, 18.454], [9.646, 3.19, 20.108], [6.766, 5.85, 21.244], [4.298, 8.786, 21.025], [6.477, 0.677, 23.344], [6.729, 10.487, 18.725], [0.74, 5.062, 18.745], [9.976, 9.806, 24.81], [1.228, 8.513, 24.441], [4.727, 9.765, 22.86], [1.229, 1.795, 23.054], [8.057, 10.2, 20.434], [1.063, 9.372, 20.886], [4.728, 4.516, 22.859], [6.478, 2.113, 24.87], [6.478, 9.804, 24.816], [4.728, 8.511, 24.443], [2.915, 5.453, 21.203], [8.227, 1.794, 23.053], [2.977, 0.678, 23.345], [2.976, 10.058, 17.742], [1.227, 7.043, 23.052], [0.32, 1.588, 19.406], [9.976, 5.928, 23.345], [4.728, 3.262, 24.443], [9.871, 8.839, 16.869], [2.568, 3.938, 17.274], [2.759, 7.429, 15.16], [1.641, 9.235, 16.504], [10.062, 2.378, 14.895], [7.95, 2.84, 17.883], [6.062, 3.286, 14.997], [5.071, 5.288, 12.362], [2.969, 5.945, 16.57], [5.603, 7.737, 14.863], [0.203, 7.03, 15.291], [7.596, 2.472, 15.207], [4.09, 9.928, 14.447], [0.271, 2.572, 17.596], [6.8, 10.019, 14.034], [2.559, 3.127, 12.453], [7.059, 8.958, 16.492], [4.55, 1.734, 19.939], [5.609, 9.792, 15.194], [5.263, 2.707, 13.616], [0.702, 4.947, 12.272], [8.225, 8.02, 18.607], [1.781, 2.764, 20.185], [6.378, 4.921, 14.582]]}, "structure_after_r2SCAN": {"cell_angstrom": [10.5, 10.5, 30.0], "elements": "O O Si O O O O O O Si Si Si Si O O Si O Si O O O Si Si O O Si O O Si O O O O Si O Si Si O O Si O O O O O O O O Si O O O Si O O O O Si Si Si Si O Si Si O O O O O Si O O Hf O O Hf O Hf Hf O O O Hf Hf O O Hf O Hf O Hf O O O Hf O Hf O O O O O Hf O O O O O O O O O O O O O O O O Hf O O Hf Hf O O O Hf O O Hf Hf O O O Hf O O Hf Hf O Hf Hf Hf La La La O La O Tc La O O O O O O O O O La Tc O O O O O", "tags": "110010010100100011101110111010101001111001101001011001010110000100111010212121212121211122222212111112212222111211112111111211222211222212212122111111111111111111111111", "positions_angstrom": [[0.041, 2.055, 12.766], [4.468, 8.555, 9.743], [0.344, 5.976, 6.056], [9.718, 9.804, 5.244], [5.106, 4.994, 10.183], [4.152, 6.838, 7.742], [7.251, 0.693, 5.128], [8.656, 4.038, 11.52], [0.529, 8.757, 7.363], [7.186, 10.36, 11.176], [0.458, 9.596, 8.735], [3.5, 6.407, 6.316], [6.405, 7.664, 15.894], [6.832, 5.11, 6.606], [0.654, 3.058, 7.787], [5.507, 4.121, 6.474], [7.097, 10.378, 9.569], [9.556, 8.405, 11.143], [7.466, 5.256, 8.921], [6.113, 8.684, 7.748], [1.311, 2.423, 10.302], [6.116, 4.256, 9.217], [9.456, 5.353, 12.107], [4.323, 5.068, 5.859], [0.444, 8.81, 11.945], [1.828, 9.515, 11.373], [2.76, 5.632, 13.522], [5.189, 3.599, 7.982], [0.346, 2.098, 9.064], [5.562, 2.706, 5.602], [8.842, 5.538, 13.608], [8.28, 10.356, 7.332], [7.76, 1.342, 11.641], [6.818, 10.139, 8.015], [4.544, 0.043, 5.212], [1.676, 4.446, 13.362], [1.393, 2.041, 11.891], [5.664, 9.972, 11.629], [9.735, 8.932, 9.605], [5.759, 1.071, 5.766], [3.595, 9.379, 7.363], [4.163, 9.25, 16.846], [0.909, 10.395, 19.03], [9.48, 6.137, 6.985], [1.132, 3.9, 14.792], [8.721, 3.647, 7.336], [3.735, 7.748, 5.354], [1.73, 9.386, 9.759], [0.486, 8.895, 5.729], [9.344, 2.2, 9.678], [9.33, 6.776, 11.299], [1.92, 6.02, 6.533], [4.563, 8.34, 8.167], [2.876, 1.63, 17.775], [1.916, 9.595, 5.284], [6.811, 2.987, 9.966], [0.292, 7.362, 5.159], [4.709, 8.663, 11.339], [9.138, 6.212, 15.061], [8.717, 0.44, 5.86], [3.476, 9.358, 5.734], [0.119, 4.393, 5.577], [10.071, 3.192, 6.571], [8.19, 2.651, 10.72], [9.642, 1.796, 5.859], [0.574, 0.648, 8.359], [3.165, 8.787, 11.94], [1.982, 0.531, 11.906], [9.114, 4.948, 16.093], [8.234, 5.179, 7.473], [8.254, 9.218, 11.69], [5.866, 0.78, 7.362], [6.041, 6.079, 23.307], [9.325, 8.677, 20.707], [4.292, 7.193, 23.016], [7.39, 1.175, 17.274], [6.04, 4.706, 24.779], [4.368, 5.39, 20.407], [0.794, 3.416, 24.407], [8.882, 0.609, 16.003], [2.543, 4.707, 24.778], [2.099, 8.23, 20.898], [7.792, 8.666, 24.403], [9.072, 4.339, 18.002], [0.795, 9.921, 22.821], [5.335, 7.363, 11.987], [7.528, 4.247, 20.795], [6.175, 0.902, 21.211], [2.541, 6.079, 23.305], [2.542, 9.956, 24.779], [9.542, 0.833, 23.303], [9.542, 4.709, 24.78], [2.542, 2.266, 24.834], [6.042, 7.516, 24.832], [0.708, 4.743, 20.615], [0.794, 4.67, 22.824], [7.926, 7.254, 20.327], [9.425, 5.862, 21.211], [4.452, 7.304, 19.702], [8.762, 0.563, 18.712], [2.618, 0.366, 21.237], [7.79, 4.671, 22.824], [7.792, 3.415, 24.407], [6.369, 8.712, 20.579], [9.542, 2.267, 24.831], [2.541, 7.515, 24.83], [4.292, 1.944, 23.017], [9.542, 7.518, 24.831], [5.708, 3.635, 20.55], [7.842, 5.479, 19.194], [7.869, 7.198, 15.405], [7.79, 9.92, 22.819], [5.795, 6.965, 17.18], [9.668, 0.728, 21.126], [5.497, 1.002, 16.19], [4.707, 3.587, 16.395], [7.792, 7.195, 23.016], [3.665, 4.214, 19.068], [3.958, 9.87, 19.262], [5.628, 8.644, 18.387], [9.24, 3.351, 20.077], [6.344, 6.02, 21.206], [3.884, 8.946, 20.978], [6.042, 0.83, 23.307], [6.327, 10.651, 18.691], [0.323, 5.226, 18.725], [9.541, 9.959, 24.773], [0.793, 8.666, 24.403], [4.292, 9.917, 22.822], [0.794, 1.947, 23.016], [7.647, 10.347, 20.388], [0.644, 9.534, 20.844], [4.293, 4.668, 22.822], [6.043, 2.266, 24.833], [6.043, 9.957, 24.778], [4.292, 8.663, 24.406], [2.488, 5.611, 21.165], [7.792, 1.946, 23.016], [2.542, 0.83, 23.308], [2.593, 10.245, 17.705], [0.792, 7.196, 23.015], [-0.091, 1.754, 19.357], [9.541, 6.081, 23.308], [4.293, 3.414, 24.405], [9.534, 9.05, 16.806], [2.173, 4.124, 17.248], [2.458, 7.611, 15.139], [1.283, 9.423, 16.438], [9.733, 2.495, 14.82], [7.54, 2.998, 17.901], [5.73, 3.553, 15.045], [4.751, 5.282, 12.279], [2.595, 6.161, 16.589], [5.287, 8.094, 14.774], [-0.115, 7.2, 15.249], [7.264, 2.731, 15.236], [3.732, 10.274, 14.405], [-0.137, 2.75, 17.561], [6.448, 10.416, 14.012], [2.385, 3.204, 12.521], [6.733, 9.23, 16.438], [4.152, 1.906, 19.919], [5.249, 10.084, 15.135], [4.931, 2.917, 13.686], [0.509, 5.0, 12.339], [7.816, 8.221, 18.592], [1.366, 2.924, 20.145], [6.03, 5.177, 14.567]]}, "run_times": ["melt and quench of 2 cells with the learned potential PET-MAD, 64 runs (168 atoms): 2,134 to 11,784 s each on 4 vCPUs (AMD EPYC, Intel Xeon).", "r²SCAN relaxation, 128 runs (168 atoms): 155 to 1,141 s each on 16 vCPUs (AMD EPYC, Intel Xeon).", "HSE06 single point, 4 runs (168 atoms): 984 to 2,833 s each on 16 vCPUs (AMD EPYC, Intel Xeon)."]}